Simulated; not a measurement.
{"material": "amorphous Zr₀.₈Hf₀.₂O₂ on Si", "family": "amorphous insulators on silicon, germanium and other cubic channels", "design": {"channel": "Si", "host": "Zr", "guest": "Hf", "share": 0.2, "nitrogen": 0}, "what": "one periodic stack of amorphous Zr₀.₈Hf₀.₂O₂ and Si(001), with two interfaces", "formula": "Hf7Zr28O86Si88", "method": "A stack is periodic, with two abrupt interfaces on Si(001), and has no native oxide, interlayer, hydrogen or fixed charge. The insulator has just enough extra anions to take the electrons of the faces' cut bonds. The insulator was melted and quenched between the faces by the learned potential PET-MAD, with every mass set to 25 u, under restraints that keep the channel whole, its back bonds free of anions, the anions apart and the film unpolarised. Then r²SCAN relaxed it for up to about eight steps at one k-point, with the channel's inner planes held, and lined up the two sides by the potentials at their atoms. The insulator's edges are medians over 6 cells of the glass alone, which PET-MAD quenched and r²SCAN relaxed. They are from PBE0 with 1/ε∞ of exact exchange, in one snapshot of PET-MAD's zero-point and 300 K vibrations. The channel's edges are HSE06's at r²SCAN's lattice, with the valence edge raised as spin–orbit coupling raises r²SCAN's. The code is our DFT code, but for the channel's lattice and spin–orbit shift and the glass's ε∞, which are VASP's.", "check_against_measurements": {"summary": "This method failed its check, against internal photoemission from one group on 12 channels and photoemission from seven groups on silicon. Between channels, a change in the insulator's conduction edge over the channel's valence edge was 0.68 eV off (root mean square), where 0.5 was allowed and predicting no change gives 0.70. A change of insulator was 0.69 eV off for electrons, against 0.64, and 0.87 for holes, against 0.92. Without silica, both were about twice as far off as predicting no change. Against internal photoemission, the conduction edges of insulators other than silica lay 0.5 eV too low on silicon, on average, and 0.5 eV too high on germanium. Barriers for holes were 0.7 eV too high on average, and Al₂O₃'s and HfO₂'s on silicon 0.9 to 2.3 eV too high. Nine of the alloy channels weren't compared, SiGe among them. The channel's gap, which the barrier for electrons subtracts, is unchecked, as are the density, the permittivity and the bonds.", "properties": {}}, "caveats": ["The potential feels no long-range field, and it sets where the ions near the interface end up, and so the interface's dipole. Melting eight pairs again in r²SCAN moved their mean barriers by up to 0.7 eV, and the standard errors leave that out.", "A stack has a gap if r²SCAN gives it over 0.3 eV at its one k-point. The others are averaged in, and the mean is unsound if they are the majority.", "By our own rule, a cell is partly crystallised if its cations' strongest Bragg peak is over half a perfect crystal's. Glassy ones have 0.15 to 0.4 of it, and some lie between.", "The hybrid's gaps of these glasses can miss those of real films by about 2 eV either way. Silica's is 9.9 eV against a measured 8.9 (Afanas'ev and Stesmans, 2000)."], "why_null": "On silicon, melts by this potential put the conduction edges of Al₂O₃, AlN and ZrO₂ 0.9 to 1.7 eV below those from internal photoemission, so such melts' barriers are left null where the cations are mostly Al or mostly Zr.", "against_photoemission": "This very pair wasn't compared. In the check's ZrO₂ on Si, the insulator's conduction edge over the channel's valence edge is 0.57 eV below the median of 3 series of measurements (whose values span 1.0 eV), and the barrier for holes is 0.30 eV above the median of 3 series of measurements (whose values span 0.6 eV). This design may miss by another amount.", "this_stack": {"electron_barrier_ev": null, "hole_barrier_ev": null, "r2scan_gap_at_one_k_point_ev": 1.234}, "mean_of_all_stacks": {"electron_barrier_ev": null, "hole_barrier_ev": null, "percent_with_a_gap": 100.0}, "partly_crystallised": false, "strongest_bragg_peak_of_the_cations": 0.256, "mean_atom_of_the_channel_faces": {"bonds_to_insulator_anions": 2.0, "bonds_to_insulator_cations": 0.0, "bonds_along_the_face": 0.0, "share_with_under_four_bonds": 0.0}, "largest_force_left_ev_angstrom": 0.129, "quench_ps": 13.8, "structure_from_learned_potential": {"lattice_angstrom": [[10.88, 0.0, 0.0], [0.0, 10.88, 0.0], [0.0, 0.0, 29.154]], "sites_fractional": [["Si", 0.0272, 0.028, 0.4717], ["Si", 0.2466, 0.2294, 0.4707], ["Si", 0.0098, 0.5123, 0.4691], ["Si", 0.2199, 0.7213, 0.479], ["Si", 0.519, 0.0228, 0.4619], ["Si", 0.7213, 0.2338, 0.4647], ["Si", 0.5262, 0.5246, 0.4648], ["Si", 0.7283, 0.7342, 0.4666], ["Si", 0.1297, 0.3738, 0.4251], ["Si", 0.3764, 0.1287, 0.4173], ["Si", 0.1261, 0.8733, 0.4273], ["Si", 0.3751, 0.6363, 0.4254], ["Si", 0.6235, 0.3783, 0.4174], ["Si", 0.8778, 0.1268, 0.4239], ["Si", 0.6205, 0.8708, 0.4192], ["Si", 0.8737, 0.6254, 0.4213], ["Si", 0.0019, 0.252, 0.3757], ["Si", 0.2483, 0.9953, 0.3753], ["Si", 0.0015, 0.7533, 0.3759], ["Si", 0.2534, 0.5019, 0.3769], ["Si", 0.4992, 0.2533, 0.3715], ["Si", 0.7535, 0.9994, 0.3752], ["Si", 0.4944, 0.7507, 0.3731], ["Si", 0.7526, 0.5015, 0.3728], ["Si", 0.125, 0.125, 0.3265], ["Si", 0.375, 0.375, 0.3265], ["Si", 0.125, 0.625, 0.3265], ["Si", 0.375, 0.875, 0.3265], ["Si", 0.625, 0.125, 0.3265], ["Si", 0.875, 0.375, 0.3265], ["Si", 0.625, 0.625, 0.3265], ["Si", 0.875, 0.875, 0.3265], ["Si", 0.0, 0.0, 0.2799], ["Si", 0.25, 0.25, 0.2799], ["Si", 0.0, 0.5, 0.2799], ["Si", 0.25, 0.75, 0.2799], ["Si", 0.5, 0.0, 0.2799], ["Si", 0.75, 0.25, 0.2799], ["Si", 0.5, 0.5, 0.2799], ["Si", 0.75, 0.75, 0.2799], ["Si", 0.125, 0.375, 0.2332], ["Si", 0.375, 0.125, 0.2332], ["Si", 0.125, 0.875, 0.2332], ["Si", 0.375, 0.625, 0.2332], ["Si", 0.625, 0.375, 0.2332], ["Si", 0.875, 0.125, 0.2332], ["Si", 0.625, 0.875, 0.2332], ["Si", 0.875, 0.625, 0.2332], ["Si", 0.0, 0.25, 0.1866], ["Si", 0.25, 0.0, 0.1866], ["Si", 0.0, 0.75, 0.1866], ["Si", 0.25, 0.5, 0.1866], ["Si", 0.5, 0.25, 0.1866], ["Si", 0.75, 0.0, 0.1866], ["Si", 0.5, 0.75, 0.1866], ["Si", 0.75, 0.5, 0.1866], ["Si", 0.125, 0.125, 0.1399], ["Si", 0.375, 0.375, 0.1399], ["Si", 0.125, 0.625, 0.1399], ["Si", 0.375, 0.875, 0.1399], ["Si", 0.625, 0.125, 0.1399], ["Si", 0.875, 0.375, 0.1399], ["Si", 0.625, 0.625, 0.1399], ["Si", 0.875, 0.875, 0.1399], ["Si", 0.9974, 0.002, 0.093], ["Si", 0.2569, 0.2437, 0.0927], ["Si", 0.0002, 0.5005, 0.0927], ["Si", 0.2478, 0.7512, 0.0905], ["Si", 0.5012, 0.0002, 0.0921], ["Si", 0.7494, 0.2495, 0.0917], ["Si", 0.4923, 0.5063, 0.0936], ["Si", 0.7565, 0.7452, 0.0951], ["Si", 0.126, 0.3698, 0.0494], ["Si", 0.3826, 0.1226, 0.0414], ["Si", 0.121, 0.8798, 0.0449], ["Si", 0.37, 0.6261, 0.0414], ["Si", 0.6197, 0.3822, 0.0497], ["Si", 0.8743, 0.1233, 0.0435], ["Si", 0.6346, 0.872, 0.0509], ["Si", 0.8789, 0.6265, 0.045], ["Si", 0.0185, 0.2367, 0.9999], ["Si", 0.2222, 0.0257, 0.998], ["Si", 0.9859, 0.768, 0.9966], ["Si", 0.2648, 0.4645, 0.9995], ["Si", 0.4919, 0.2775, 0.9985], ["Si", 0.7718, 0.9695, 0.9995], ["Si", 0.5259, 0.7401, 0.0028], ["Si", 0.7221, 0.5255, 0.0036], ["Zr", 0.7724, 0.5062, 0.5491], ["O", 0.2827, 0.8809, 0.7238], ["O", 0.1952, 0.4724, 0.9485], ["O", 0.3875, 0.0681, 0.7906], ["Zr", 0.3813, 0.0907, 0.5574], ["O", 0.9308, 0.9536, 0.8724], ["O", 0.0489, 0.8786, 0.7506], ["O", 0.508, 0.2306, 0.5795], ["O", 0.4092, 0.4025, 0.8745], ["O", 0.4289, 0.9322, 0.8666], ["O", 0.1997, 0.921, 0.833], ["Hf", 0.7576, 0.8769, 0.5729], ["O", 0.9479, 0.2348, 0.7114], ["O", 0.7357, 0.2047, 0.783], ["Zr", 0.2765, 0.0231, 0.8848], ["O", 0.5263, 0.6438, 0.8299], ["Hf", 0.9649, 0.4295, 0.7132], ["O", 0.1401, 0.1262, 0.4796], ["Zr", 0.4201, 0.421, 0.5708], ["O", 0.951, 0.468, 0.5179], ["O", 0.2418, 0.7379, 0.5341], ["O", 0.7534, 0.8086, 0.6499], ["O", 0.8687, 0.751, 0.8103], ["Hf", 0.0621, 0.2574, 0.8187], ["O", 0.1701, 0.1793, 0.8699], ["Zr", 0.1207, 0.6032, 0.9], ["O", 0.7389, 0.9598, 0.7987], ["O", 0.9372, 0.8799, 0.6023], ["O", 0.2859, 0.5965, 0.6887], ["O", 0.6213, 0.6297, 0.9889], ["Zr", 0.9469, 0.5805, 0.8099], ["O", 0.4052, 0.3708, 0.6441], ["Zr", 0.6829, 0.8974, 0.7041], ["O", 0.0394, 0.6001, 0.594], ["O", 0.845, 0.381, 0.5935], ["Zr", 0.0458, 0.0352, 0.5879], ["O", 0.4473, 0.985, 0.5094], ["O", 0.7609, 0.551, 0.7961], ["O", 0.0381, 0.2142, 0.5862], ["Zr", 0.1725, 0.7126, 0.7209], ["O", 0.7756, 0.8207, 0.508], ["O", 0.2262, 0.4599, 0.5771], ["O", 0.7071, 0.7431, 0.7407], ["Zr", 0.3502, 0.874, 0.79], ["O", 0.5585, 0.592, 0.6706], ["O", 0.1126, 0.0242, 0.6643], ["Zr", 0.6751, 0.7545, 0.8128], ["O", 0.5171, 0.8644, 0.6796], ["O", 0.9669, 0.3016, 0.9537], ["O", 0.2534, 0.9657, 0.9482], ["Zr", 0.3717, 0.5587, 0.825], ["O", 0.2941, 0.6946, 0.7826], ["Hf", 0.6679, 0.3823, 0.7916], ["O", 0.6943, 0.3685, 0.863], ["O", 0.7485, 0.3025, 0.5135], ["Zr", 0.8293, 0.0764, 0.8439], ["O", 0.0743, 0.6969, 0.8416], ["Zr", 0.5814, 0.0681, 0.7924], ["O", 0.9111, 0.2403, 0.8626], ["Zr", 0.3488, 0.2308, 0.7584], ["O", 0.767, 0.4646, 0.9563], ["O", 0.4478, 0.4618, 0.5053], ["O", 0.7517, 0.0644, 0.5772], ["O", 0.6345, 0.0967, 0.8656], ["Zr", 0.7006, 0.5774, 0.7129], ["O", 0.9781, 0.0828, 0.7978], ["Zr", 0.4854, 0.2063, 0.6579], ["O", 0.3286, 0.4232, 0.7663], ["O", 0.4339, 0.0475, 0.6234], ["O", 0.5157, 0.2624, 0.8092], ["O", 0.8789, 0.8695, 0.984], ["Zr", 0.2601, 0.3273, 0.9028], ["O", 0.0986, 0.7446, 0.6593], ["Zr", 0.7653, 0.1947, 0.7115], ["O", 0.623, 0.124, 0.4786], ["O", 0.6955, 0.0111, 0.9547], ["O", 0.2887, 0.6303, 0.8794], ["O", 0.4969, 0.2966, 0.7195], ["O", 0.8466, 0.0223, 0.7057], ["O", 0.3831, 0.1732, 0.9033], ["O", 0.4957, 0.8222, 0.9581], ["Zr", 0.0264, 0.0573, 0.7252], ["O", 0.9894, 0.9938, 0.5236], ["Hf", 0.9273, 0.7086, 0.6323], ["O", 0.1626, 0.199, 0.7636], ["Hf", 0.2935, 0.9676, 0.6603], ["O", 0.8008, 0.6633, 0.5805], ["O", 0.5846, 0.8297, 0.5794], ["Zr", 0.8543, 0.3811, 0.9067], ["O", 0.312, 0.242, 0.5224], ["O", 0.6825, 0.815, 0.8777], ["O", 0.1147, 0.6153, 0.4786], ["O", 0.5729, 0.2608, 0.9521], ["Hf", 0.5022, 0.7423, 0.6279], ["Zr", 0.2241, 0.6547, 0.5959], ["O", 0.3675, 0.3594, 0.9808], ["O", 0.0658, 0.4092, 0.6587], ["Zr", 0.5785, 0.9236, 0.9101], ["Zr", 0.0161, 0.8702, 0.8199], ["O", 0.41, 0.5988, 0.5945], ["O", 0.3246, 0.8024, 0.627], ["O", 0.34, 0.1308, 0.6971], ["O", 0.5341, 0.875, 0.7833], ["O", 0.6171, 0.44, 0.5749], ["O", 0.5595, 0.5031, 0.754], ["O", 0.0523, 0.7066, 0.9519], ["O", 0.6482, 0.6076, 0.4885], ["O", 0.1554, 0.4132, 0.8564], ["O", 0.9725, 0.3951, 0.7856], ["O", 0.9453, 0.519, 0.8793], ["Zr", 0.0464, 0.3992, 0.5915], ["Zr", 0.5432, 0.2642, 0.8836], ["O", 0.2277, 0.0138, 0.5845], ["O", 0.6758, 0.2302, 0.6511], ["O", 0.132, 0.1438, 0.9839], ["O", 0.7675, 0.393, 0.7259], ["Zr", 0.7068, 0.2429, 0.5799], ["Zr", 0.4203, 0.4781, 0.7038], ["O", 0.8686, 0.5752, 0.6805], ["O", 0.6104, 0.0741, 0.7215], ["O", 0.0415, 0.5915, 0.7467]]}, "structure_after_r2scan": {"lattice_angstrom": [[10.88, 0.0, 0.0], [0.0, 10.88, 0.0], [0.0, 0.0, 29.154]], "sites_fractional": [["Si", 0.0231, 0.0236, 0.4727], ["Si", 0.2444, 0.2208, 0.4705], ["Si", 0.0164, 0.5142, 0.4659], ["Si", 0.2259, 0.7223, 0.4769], ["Si", 0.5222, 0.022, 0.4615], ["Si", 0.7235, 0.2357, 0.4637], ["Si", 0.5317, 0.5233, 0.464], ["Si", 0.7326, 0.7303, 0.4612], ["Si", 0.133, 0.37, 0.4249], ["Si", 0.376, 0.1246, 0.4174], ["Si", 0.1267, 0.8734, 0.4275], ["Si", 0.3788, 0.6346, 0.4251], ["Si", 0.625, 0.3773, 0.4165], ["Si", 0.8779, 0.1254, 0.4242], ["Si", 0.6208, 0.8704, 0.4177], ["Si", 0.8782, 0.6222, 0.4182], ["Si", 0.0025, 0.2505, 0.3755], ["Si", 0.2474, 0.9946, 0.3746], ["Si", 0.0038, 0.7541, 0.3747], ["Si", 0.2545, 0.5005, 0.3766], ["Si", 0.4982, 0.2519, 0.3716], ["Si", 0.7537, 0.0001, 0.3746], ["Si", 0.4945, 0.7503, 0.3722], ["Si", 0.7525, 0.5002, 0.3715], ["Si", 0.125, 0.125, 0.3265], ["Si", 0.375, 0.375, 0.3265], ["Si", 0.125, 0.625, 0.3265], ["Si", 0.375, 0.875, 0.3265], ["Si", 0.625, 0.125, 0.3265], ["Si", 0.875, 0.375, 0.3265], ["Si", 0.625, 0.625, 0.3265], ["Si", 0.875, 0.875, 0.3265], ["Si", 0.0, 0.0, 0.2799], ["Si", 0.25, 0.25, 0.2799], ["Si", 0.0, 0.5, 0.2799], ["Si", 0.25, 0.75, 0.2799], ["Si", 0.5, 0.0, 0.2799], ["Si", 0.75, 0.25, 0.2799], ["Si", 0.5, 0.5, 0.2799], ["Si", 0.75, 0.75, 0.2799], ["Si", 0.125, 0.375, 0.2332], ["Si", 0.375, 0.125, 0.2332], ["Si", 0.125, 0.875, 0.2332], ["Si", 0.375, 0.625, 0.2332], ["Si", 0.625, 0.375, 0.2332], ["Si", 0.875, 0.125, 0.2332], ["Si", 0.625, 0.875, 0.2332], ["Si", 0.875, 0.625, 0.2332], ["Si", 0.0, 0.25, 0.1866], ["Si", 0.25, 0.0, 0.1866], ["Si", 0.0, 0.75, 0.1866], ["Si", 0.25, 0.5, 0.1866], ["Si", 0.5, 0.25, 0.1866], ["Si", 0.75, 0.0, 0.1866], ["Si", 0.5, 0.75, 0.1866], ["Si", 0.75, 0.5, 0.1866], ["Si", 0.125, 0.125, 0.1399], ["Si", 0.375, 0.375, 0.1399], ["Si", 0.125, 0.625, 0.1399], ["Si", 0.375, 0.875, 0.1399], ["Si", 0.625, 0.125, 0.1399], ["Si", 0.875, 0.375, 0.1399], ["Si", 0.625, 0.625, 0.1399], ["Si", 0.875, 0.875, 0.1399], ["Si", 0.995, 0.0037, 0.0933], ["Si", 0.2549, 0.2451, 0.0925], ["Si", 0.9997, 0.5007, 0.0926], ["Si", 0.2484, 0.7502, 0.0909], ["Si", 0.5007, 0.9998, 0.0922], ["Si", 0.7486, 0.2501, 0.0914], ["Si", 0.493, 0.5054, 0.0929], ["Si", 0.7547, 0.7463, 0.0946], ["Si", 0.1218, 0.3683, 0.0482], ["Si", 0.3801, 0.1218, 0.0416], ["Si", 0.1201, 0.8804, 0.0468], ["Si", 0.3685, 0.6243, 0.0403], ["Si", 0.6207, 0.3823, 0.048], ["Si", 0.869, 0.1213, 0.0425], ["Si", 0.6297, 0.8703, 0.0497], ["Si", 0.8775, 0.626, 0.0448], ["Si", 0.0151, 0.2324, 0.9994], ["Si", 0.2193, 0.0241, 0.9993], ["Si", 0.9844, 0.772, 0.9992], ["Si", 0.2625, 0.4613, 0.999], ["Si", 0.4896, 0.2748, 0.9987], ["Si", 0.7675, 0.9656, 0.9983], ["Si", 0.524, 0.7366, 0.0012], ["Si", 0.723, 0.5266, 0.0018], ["Zr", 0.7889, 0.5166, 0.5474], ["O", 0.2924, 0.8803, 0.7229], ["O", 0.1925, 0.4702, 0.9473], ["O", 0.3938, 0.0628, 0.7847], ["Zr", 0.3955, 0.093, 0.5573], ["O", 0.9261, 0.9561, 0.8682], ["O", 0.0531, 0.8789, 0.7492], ["O", 0.5201, 0.2334, 0.5798], ["O", 0.4157, 0.3962, 0.8777], ["O", 0.4211, 0.9322, 0.8665], ["O", 0.1973, 0.9228, 0.8323], ["Hf", 0.7908, 0.8963, 0.5615], ["O", 0.9554, 0.235, 0.7098], ["O", 0.7354, 0.2155, 0.7825], ["Zr", 0.2685, 0.02, 0.8871], ["O", 0.5328, 0.5855, 0.8272], ["Hf", 0.9806, 0.4265, 0.7128], ["O", 0.1339, 0.1231, 0.4827], ["Zr", 0.4391, 0.4304, 0.5722], ["O", 0.9564, 0.4738, 0.5147], ["O", 0.2494, 0.7404, 0.5323], ["O", 0.7899, 0.7679, 0.6707], ["O", 0.8709, 0.7431, 0.8108], ["Hf", 0.0723, 0.2564, 0.8178], ["O", 0.1653, 0.1784, 0.8724], ["Zr", 0.1241, 0.6143, 0.9038], ["O", 0.7515, 0.9712, 0.7887], ["O", 0.9376, 0.8897, 0.6055], ["O", 0.3045, 0.603, 0.6869], ["O", 0.622, 0.6297, 0.9861], ["Zr", 0.9588, 0.5772, 0.811], ["O", 0.4254, 0.3744, 0.6439], ["Zr", 0.7076, 0.8937, 0.7145], ["O", 0.0584, 0.5999, 0.5939], ["O", 0.862, 0.3894, 0.5911], ["Zr", 0.0578, 0.0419, 0.5888], ["O", 0.457, 0.9812, 0.5101], ["O", 0.7729, 0.5348, 0.8088], ["O", 0.0493, 0.2176, 0.5855], ["Zr", 0.1867, 0.712, 0.7202], ["O", 0.789, 0.8194, 0.5001], ["O", 0.2451, 0.4632, 0.5784], ["O", 0.7036, 0.7288, 0.7479], ["Zr", 0.3549, 0.8739, 0.7924], ["O", 0.5753, 0.5973, 0.663], ["O", 0.1194, 0.0276, 0.6627], ["Zr", 0.6715, 0.7107, 0.816], ["O", 0.5528, 0.858, 0.6815], ["O", 0.9617, 0.2933, 0.9524], ["O", 0.2502, 0.9593, 0.95], ["Zr", 0.3567, 0.5405, 0.8263], ["O", 0.3019, 0.693, 0.7833], ["Hf", 0.6626, 0.3915, 0.7904], ["O", 0.6944, 0.3564, 0.8645], ["O", 0.754, 0.3077, 0.5116], ["Zr", 0.8309, 0.0834, 0.8391], ["O", 0.0785, 0.698, 0.8428], ["Zr", 0.5838, 0.066, 0.7909], ["O", 0.9163, 0.2425, 0.8592], ["Zr", 0.3584, 0.2334, 0.7567], ["O", 0.7728, 0.4699, 0.954], ["O", 0.4586, 0.4582, 0.5053], ["O", 0.7691, 0.0796, 0.5704], ["O", 0.6375, 0.0876, 0.8622], ["Zr", 0.7238, 0.5927, 0.7021], ["O", 0.9848, 0.0868, 0.7949], ["Zr", 0.5013, 0.2049, 0.6576], ["O", 0.3436, 0.4277, 0.7633], ["O", 0.4457, 0.0468, 0.624], ["O", 0.5127, 0.258, 0.8085], ["O", 0.8776, 0.8693, 0.9828], ["Zr", 0.2638, 0.3227, 0.9034], ["O", 0.1171, 0.7497, 0.6573], ["Zr", 0.7713, 0.2014, 0.7122], ["O", 0.6236, 0.1268, 0.4776], ["O", 0.6926, 0.0014, 0.9521], ["O", 0.2917, 0.6305, 0.8807], ["O", 0.5129, 0.2995, 0.7195], ["O", 0.8551, 0.0258, 0.7034], ["O", 0.38, 0.1675, 0.9029], ["O", 0.4919, 0.8156, 0.9555], ["Zr", 0.0318, 0.0579, 0.7242], ["O", 0.9819, 0.9854, 0.5251], ["Hf", 0.9426, 0.7116, 0.6322], ["O", 0.1732, 0.2023, 0.7627], ["Hf", 0.3002, 0.9723, 0.6603], ["O", 0.8226, 0.6748, 0.5786], ["O", 0.6295, 0.8447, 0.5844], ["Zr", 0.857, 0.3797, 0.9053], ["O", 0.3168, 0.2334, 0.5205], ["O", 0.6733, 0.7985, 0.8753], ["O", 0.1209, 0.6164, 0.4768], ["O", 0.5701, 0.2521, 0.9523], ["Hf", 0.5224, 0.7556, 0.6263], ["Zr", 0.2417, 0.6605, 0.595], ["O", 0.3655, 0.3567, 0.9795], ["O", 0.0908, 0.4016, 0.6601], ["Zr", 0.5764, 0.915, 0.9078], ["Zr", 0.0137, 0.8678, 0.818], ["O", 0.4286, 0.6109, 0.5906], ["O", 0.3441, 0.8119, 0.6256], ["O", 0.3485, 0.1372, 0.695], ["O", 0.5398, 0.8666, 0.7901], ["O", 0.6343, 0.4461, 0.5743], ["O", 0.5858, 0.5146, 0.745], ["O", 0.0566, 0.7155, 0.9543], ["O", 0.654, 0.6086, 0.4864], ["O", 0.1877, 0.4068, 0.8478], ["O", 0.9898, 0.3963, 0.7845], ["O", 0.9689, 0.509, 0.8802], ["Zr", 0.0657, 0.4042, 0.5939], ["Zr", 0.5453, 0.2576, 0.8839], ["O", 0.238, 0.0191, 0.5841], ["O", 0.6906, 0.2334, 0.6503], ["O", 0.1291, 0.1401, 0.983], ["O", 0.7831, 0.4021, 0.7257], ["Zr", 0.7219, 0.2548, 0.5791], ["Zr", 0.441, 0.4843, 0.7016], ["O", 0.8952, 0.558, 0.6735], ["O", 0.618, 0.0757, 0.7202], ["O", 0.05, 0.5959, 0.7461]]}, "definitions": "The barrier for holes is the channel's valence edge less the insulator's, and that for electrons is the insulator's conduction edge less the channel's. By our own rule, the glass's valence edge passes over one filled level for every 20 anions, which in oxides usually puts it 0.2 to 0.7 eV under the highest, and with nitrogen can put it further. Its conduction edge passes over up to as many empty levels that are spread over fewer than ten atoms.", "run_times": ["r²SCAN and HSE06 on the channel's crystal in our DFT code (8 atoms): 26 s on 16 vCPUs (Intel Xeon).", "melt, quench and vibrations of the glass with PET-MAD, 6 runs (105 atoms): 776 to 2,480 s each on 4 vCPUs (AMD EPYC, Intel Xeon).", "r²SCAN relaxation of the glass in our DFT code, 6 runs (105 atoms): 126 to 591 s each on 16 vCPUs (AMD EPYC, Intel Xeon).", "levels of the glass in our DFT code, once with HSE06 and twice with dielectric-dependent PBE0, 6 runs (105 atoms): 230 to 538 s each on 16 vCPUs (AMD EPYC, Intel Xeon).", "melt and quench of the insulator on the channel with PET-MAD, 10 runs (209 atoms): 1,009 to 3,048 s each on 16 vCPUs (AMD EPYC).", "r²SCAN relaxation of the stack in our DFT code, 10 runs (209 atoms): 122 to 432 s each on 16 vCPUs (AMD EPYC, Intel Xeon)."]}